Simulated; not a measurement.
{"material": "amorphous Ho₀.₉Hf₀.₁O₁.₅₅ on GaN", "family": "amorphous insulators on GaN and silicon carbide", "design": {"channel": "GaN", "host": "Ho", "guest": "Hf", "share": 0.1, "nitrogen": 0}, "what": "one periodic stack of partly crystallised Ho₀.₉Hf₀.₁O₁.₅₅ and GaN(0001), with two interfaces", "formula": "Ga120Hf4Ho36H18N120O71", "method": "Quenched from the melt with the learned potential PET-MAD, and partly relaxed in r²SCAN (our DFT code) with the channel's inner planes held. The barriers use this stack's line-up, HSE06 edges for the channel, and dielectric-dependent PBE0 edges for the vibrating glass. The channel is two mirrored halves, whose backs are capped with hydrogen and face each other across a gap.", "check_against_measurements": {"summary": "Barriers for holes were compared with 18 photoemission values from three groups, mostly of simple oxides on GaN. A change of insulator within one group's values was 0.63 eV off, against 1.03 eV for predicting no change, but among the metal oxides alone it was hardly better than predicting no change. Barriers for electrons failed the same check (1.6 eV off, no better than no change), and oxynitrides, the interface's own dipole and the other properties are unchecked.", "properties": {"barrier for holes": {"bar": "missed, with an error in a change of 0.63 eV, where 0.5 was allowed and predicting no change gives 1.03", "least_change_taken_as_resolved": "0.65 eV"}}, "failed": {"barrier for electrons": "an error in a change of 1.63 eV, against a bar of 0.50 and 1.60 for predicting no change"}}, "known_limit": "Against 12 measured cases on GaN and SiC, ten of this method's conduction edges were within about 0.8 eV, as often high as low. MgO's was about 3 eV too low, and that of an oxide of Al and Ti 1.5 eV too high. So a change in the barrier for electrons between insulators was no better than predicting none. Where our DFT code holds a lanthanide's 4f shell in the core, it uses pslibrary's PAW files with an added f projector. That projector was set by agreement with VASP, so a repeat in VASP isn't wholly independent.", "caveats": ["The learned potential treated Ho as Y. DFT has Ho with its 4f shell in the core, so the edges leave out any 4f levels.", "By our own rule, a cell is partly crystallised if its cations' strongest Bragg peak is over half a perfect crystal's. Glassy ones have 0.15 to 0.4 of it, and some lie between.", "The hybrid's gaps of these glasses can miss those of real films by about 2 eV either way. Silica's is 9.9 eV against a measured 8.9 (Afanas'ev and Stesmans, 2000), and MgO's barriers on GaN are 2.3 eV for holes and 0.1 for electrons, against a measured 1.2 and 2.8 (Supardan and colleagues, 2019)."], "quench_ps": 13.8, "partly_crystallised": true, "strongest_bragg_peak_of_the_cations": 0.51, "barriers_ev": {"electrons": 1.244, "holes": 1.163}, "r2scan_gap_at_one_k_point_ev": 2.325, "largest_force_left_ev_angstrom": 0.065, "structure_from_learned_potential": {"lattice_angstrom": [[9.567, 5.524, 0.0], [-9.567, 5.524, 0.0], [0.0, 0.0, 45.542]], "sites_fractional": [["Ga", 0.0118, 0.5085, 0.6164], ["Ga", 0.1827, 0.8416, 0.6165], ["Ga", 0.0041, 0.0024, 0.6153], ["Ga", 0.1724, 0.3369, 0.619], ["Ga", 0.3407, 0.6726, 0.6158], ["Ga", 0.3365, 0.1711, 0.615], ["Ga", 0.5066, 0.5045, 0.6077], ["Ga", 0.674, 0.8435, 0.6186], ["Ga", 0.5104, 0.0077, 0.6158], ["Ga", 0.673, 0.339, 0.6172], ["Ga", 0.8438, 0.6702, 0.6182], ["Ga", 0.8426, 0.1793, 0.6168], ["N", 0.1766, 0.6733, 0.6011], ["N", 0.3439, 0.0084, 0.6014], ["N", 0.1699, 0.1721, 0.602], ["N", 0.3375, 0.5022, 0.6021], ["N", 0.5084, 0.8393, 0.6021], ["N", 0.506, 0.3374, 0.601], ["N", 0.6759, 0.6742, 0.6038], ["N", 0.8383, 0.0075, 0.6025], ["N", 0.6743, 0.1752, 0.6018], ["N", 0.84, 0.5041, 0.6029], ["N", 0.0086, 0.835, 0.6027], ["N", 0.0114, 0.3416, 0.6023], ["Ga", 0.1675, 0.6675, 0.559], ["Ga", 0.3345, 0.0003, 0.559], ["Ga", 0.1667, 0.1678, 0.5593], ["Ga", 0.3309, 0.4995, 0.5585], ["Ga", 0.5012, 0.8343, 0.5594], ["Ga", 0.5008, 0.3316, 0.558], ["Ga", 0.6707, 0.6707, 0.5589], ["Ga", 0.8339, 0.0015, 0.5596], ["Ga", 0.6678, 0.1677, 0.5593], ["Ga", 0.8343, 0.5004, 0.5598], ["Ga", 0.0017, 0.8334, 0.5596], ["Ga", 0.0015, 0.3342, 0.5596], ["N", 0.0, 0.5, 0.545], ["N", 0.1667, 0.8333, 0.545], ["N", 0.0, 0.0, 0.545], ["N", 0.1667, 0.3333, 0.545], ["N", 0.3333, 0.6667, 0.545], ["N", 0.3333, 0.1667, 0.545], ["N", 0.5, 0.5, 0.545], ["N", 0.6667, 0.8333, 0.545], ["N", 0.5, 0.0, 0.545], ["N", 0.6667, 0.3333, 0.545], ["N", 0.8333, 0.6667, 0.545], ["N", 0.8333, 0.1667, 0.545], ["Ga", 0.0, 0.5, 0.502], ["Ga", 0.1667, 0.8333, 0.502], ["Ga", 0.0, 0.0, 0.502], ["Ga", 0.1667, 0.3333, 0.502], ["Ga", 0.3333, 0.6667, 0.502], ["Ga", 0.3333, 0.1667, 0.502], ["Ga", 0.5, 0.5, 0.502], ["Ga", 0.6667, 0.8333, 0.502], ["Ga", 0.5, 0.0, 0.502], ["Ga", 0.6667, 0.3333, 0.502], ["Ga", 0.8333, 0.6667, 0.502], ["Ga", 0.8333, 0.1667, 0.502], ["N", 0.1667, 0.6667, 0.488], ["N", 0.3333, 1.0, 0.488], ["N", 0.1667, 0.1667, 0.488], ["N", 0.3333, 0.5, 0.488], ["N", 0.5, 0.8333, 0.488], ["N", 0.5, 0.3333, 0.488], ["N", 0.6667, 0.6667, 0.488], ["N", 0.8333, 1.0, 0.488], ["N", 0.6667, 0.1667, 0.488], ["N", 0.8333, 0.5, 0.488], ["N", 0.0, 0.8333, 0.488], ["N", 1.0, 0.3333, 0.488], ["Ga", 0.1667, 0.6667, 0.445], ["Ga", 0.3333, 1.0, 0.445], ["Ga", 0.1667, 0.1667, 0.445], ["Ga", 0.3333, 0.5, 0.445], ["Ga", 0.5, 0.8333, 0.445], ["Ga", 0.5, 0.3333, 0.445], ["Ga", 0.6667, 0.6667, 0.445], ["Ga", 0.8333, 1.0, 0.445], ["Ga", 0.6667, 0.1667, 0.445], ["Ga", 0.8333, 0.5, 0.445], ["Ga", 0.0, 0.8333, 0.445], ["Ga", 1.0, 0.3333, 0.445], ["N", 0.0, 0.5, 0.4309], ["N", 0.1667, 0.8333, 0.4309], ["N", 0.0, 0.0, 0.4309], ["N", 0.1667, 0.3333, 0.4309], ["N", 0.3333, 0.6667, 0.4309], ["N", 0.3333, 0.1667, 0.4309], ["N", 0.5, 0.5, 0.4309], ["N", 0.6667, 0.8333, 0.4309], ["N", 0.5, 0.0, 0.4309], ["N", 0.6667, 0.3333, 0.4309], ["N", 0.8333, 0.6667, 0.4309], ["N", 0.8333, 0.1667, 0.4309], ["Ga", 0.0, 0.5, 0.388], ["Ga", 0.1667, 0.8333, 0.388], ["Ga", 0.0, 0.0, 0.388], ["Ga", 0.1667, 0.3333, 0.388], ["Ga", 0.3333, 0.6667, 0.388], ["Ga", 0.3333, 0.1667, 0.388], ["Ga", 0.5, 0.5, 0.388], ["Ga", 0.6667, 0.8333, 0.388], ["Ga", 0.5, 0.0, 0.388], ["Ga", 0.6667, 0.3333, 0.388], ["Ga", 0.8333, 0.6667, 0.388], ["Ga", 0.8333, 0.1667, 0.388], ["N", 0.1667, 0.6667, 0.3739], ["N", 0.3333, 1.0, 0.3739], ["N", 0.1667, 0.1667, 0.3739], ["N", 0.3333, 0.5, 0.3739], ["N", 0.5, 0.8333, 0.3739], ["N", 0.5, 0.3333, 0.3739], ["N", 0.6667, 0.6667, 0.3739], ["N", 0.8333, 1.0, 0.3739], ["N", 0.6667, 0.1667, 0.3739], ["N", 0.8333, 0.5, 0.3739], ["N", 0.0, 0.8333, 0.3739], ["N", 1.0, 0.3333, 0.3739], ["H", 0.3333, 1.0, 0.3515], ["H", 0.1667, 0.1667, 0.3515], ["H", 0.3333, 0.5, 0.3515], ["H", 0.5, 0.8333, 0.3515], ["H", 0.6667, 0.6667, 0.3515], ["H", 0.6667, 0.1667, 0.3515], ["H", 0.8333, 0.5, 0.3515], ["H", 0.0, 0.8333, 0.3515], ["H", 1.0, 0.3333, 0.3515], ["Ga", 0.992, 0.4971, 0.9979], ["Ga", 0.1597, 0.8295, 0.9992], ["Ga", 0.9918, 0.9914, 0.9977], ["Ga", 0.1663, 0.3283, 0.9981], ["Ga", 0.3247, 0.6619, 0.0018], ["Ga", 0.3256, 0.1593, 0.9999], ["Ga", 0.4981, 0.4944, 0.0091], ["Ga", 0.6529, 0.8137, 0.0021], ["Ga", 0.4947, 0.991, 0.9988], ["Ga", 0.6605, 0.3244, 0.9999], ["Ga", 0.8276, 0.6566, 0.999], ["Ga", 0.8279, 0.1602, 0.9962], ["N", 0.1565, 0.6616, 0.0143], ["N", 0.3298, 0.9947, 0.0136], ["N", 0.1585, 0.1599, 0.0134], ["N", 0.3298, 0.4942, 0.0146], ["N", 0.4926, 0.8266, 0.0152], ["N", 0.4937, 0.3248, 0.015], ["N", 0.6663, 0.6576, 0.0165], ["N", 0.8237, 0.9904, 0.0121], ["N", 0.6628, 0.1585, 0.0132], ["N", 0.8257, 0.4912, 0.0142], ["N", 0.9919, 0.8269, 0.0135], ["N", 0.9976, 0.329, 0.0114], ["Ga", 0.1642, 0.6661, 0.0568], ["Ga", 0.333, 0.9987, 0.0565], ["Ga", 0.1651, 0.1656, 0.0563], ["Ga", 0.3308, 0.4991, 0.058], ["Ga", 0.4992, 0.8335, 0.0574], ["Ga", 0.4996, 0.33, 0.0581], ["Ga", 0.6691, 0.6675, 0.0588], ["Ga", 0.8331, 0.9999, 0.0558], ["Ga", 0.6668, 0.1651, 0.0562], ["Ga", 0.833, 0.4992, 0.0566], ["Ga", 0.9993, 0.833, 0.0563], ["Ga", 0.9992, 0.3329, 0.0554], ["N", 0.0, 0.5, 0.0711], ["N", 0.1667, 0.8333, 0.0711], ["N", 0.0, 0.0, 0.0711], ["N", 0.1667, 0.3333, 0.0711], ["N", 0.3333, 0.6667, 0.0711], ["N", 0.3333, 0.1667, 0.0711], ["N", 0.5, 0.5, 0.0711], ["N", 0.6667, 0.8333, 0.0711], ["N", 0.5, 0.0, 0.0711], ["N", 0.6667, 0.3333, 0.0711], ["N", 0.8333, 0.6667, 0.0711], ["N", 0.8333, 0.1667, 0.0711], ["Ga", 0.0, 0.5, 0.1141], ["Ga", 0.1667, 0.8333, 0.1141], ["Ga", 0.0, 0.0, 0.1141], ["Ga", 0.1667, 0.3333, 0.1141], ["Ga", 0.3333, 0.6667, 0.1141], ["Ga", 0.3333, 0.1667, 0.1141], ["Ga", 0.5, 0.5, 0.1141], ["Ga", 0.6667, 0.8333, 0.1141], ["Ga", 0.5, 0.0, 0.1141], ["Ga", 0.6667, 0.3333, 0.1141], ["Ga", 0.8333, 0.6667, 0.1141], ["Ga", 0.8333, 0.1667, 0.1141], ["N", 0.1667, 0.6667, 0.1281], ["N", 0.3333, 1.0, 0.1281], ["N", 0.1667, 0.1667, 0.1281], ["N", 0.3333, 0.5, 0.1281], ["N", 0.5, 0.8333, 0.1281], ["N", 0.5, 0.3333, 0.1281], ["N", 0.6667, 0.6667, 0.1281], ["N", 0.8333, 1.0, 0.1281], ["N", 0.6667, 0.1667, 0.1281], ["N", 0.8333, 0.5, 0.1281], ["N", 0.0, 0.8333, 0.1281], ["N", 1.0, 0.3333, 0.1281], ["Ga", 0.1667, 0.6667, 0.1711], ["Ga", 0.3333, 1.0, 0.1711], ["Ga", 0.1667, 0.1667, 0.1711], ["Ga", 0.3333, 0.5, 0.1711], ["Ga", 0.5, 0.8333, 0.1711], ["Ga", 0.5, 0.3333, 0.1711], ["Ga", 0.6667, 0.6667, 0.1711], ["Ga", 0.8333, 1.0, 0.1711], ["Ga", 0.6667, 0.1667, 0.1711], ["Ga", 0.8333, 0.5, 0.1711], ["Ga", 0.0, 0.8333, 0.1711], ["Ga", 1.0, 0.3333, 0.1711], ["N", 0.0, 0.5, 0.1851], ["N", 0.1667, 0.8333, 0.1851], ["N", 0.0, 0.0, 0.1851], ["N", 0.1667, 0.3333, 0.1851], ["N", 0.3333, 0.6667, 0.1851], ["N", 0.3333, 0.1667, 0.1851], ["N", 0.5, 0.5, 0.1851], ["N", 0.6667, 0.8333, 0.1851], ["N", 0.5, 0.0, 0.1851], ["N", 0.6667, 0.3333, 0.1851], ["N", 0.8333, 0.6667, 0.1851], ["N", 0.8333, 0.1667, 0.1851], ["Ga", 0.0, 0.5, 0.2281], ["Ga", 0.1667, 0.8333, 0.2281], ["Ga", 0.0, 0.0, 0.2281], ["Ga", 0.1667, 0.3333, 0.2281], ["Ga", 0.3333, 0.6667, 0.2281], ["Ga", 0.3333, 0.1667, 0.2281], ["Ga", 0.5, 0.5, 0.2281], ["Ga", 0.6667, 0.8333, 0.2281], ["Ga", 0.5, 0.0, 0.2281], ["Ga", 0.6667, 0.3333, 0.2281], ["Ga", 0.8333, 0.6667, 0.2281], ["Ga", 0.8333, 0.1667, 0.2281], ["N", 0.1667, 0.6667, 0.2422], ["N", 0.3333, 1.0, 0.2422], ["N", 0.1667, 0.1667, 0.2422], ["N", 0.3333, 0.5, 0.2422], ["N", 0.5, 0.8333, 0.2422], ["N", 0.5, 0.3333, 0.2422], ["N", 0.6667, 0.6667, 0.2422], ["N", 0.8333, 1.0, 0.2422], ["N", 0.6667, 0.1667, 0.2422], ["N", 0.8333, 0.5, 0.2422], ["N", 0.0, 0.8333, 0.2422], ["N", 1.0, 0.3333, 0.2422], ["H", 0.3333, 1.0, 0.2646], ["H", 0.1667, 0.1667, 0.2646], ["H", 0.3333, 0.5, 0.2646], ["H", 0.5, 0.8333, 0.2646], ["H", 0.6667, 0.6667, 0.2646], ["H", 0.6667, 0.1667, 0.2646], ["H", 0.8333, 0.5, 0.2646], ["H", 0.0, 0.8333, 0.2646], ["H", 1.0, 0.3333, 0.2646], ["Ho", 0.962, 0.0619, 0.7471], ["O", 0.8503, 0.6679, 0.6597], ["O", 0.6147, 0.2643, 0.8345], ["O", 0.005, 0.9898, 0.6551], ["O", 0.6152, 0.2817, 0.8985], ["Ho", 0.3703, 0.5303, 0.6881], ["Ho", 0.1263, 0.3938, 0.8663], ["O", 0.1505, 0.83, 0.9589], ["O", 0.7225, 0.6082, 0.7814], ["O", 0.4743, 0.7711, 0.9148], ["O", 0.2779, 0.3649, 0.8399], ["O", 0.8278, 0.1503, 0.9552], ["Ho", 0.161, 0.149, 0.9302], ["O", 0.7558, 0.8558, 0.9029], ["O", 0.6105, 0.3093, 0.7228], ["Ho", 0.277, 0.7719, 0.9319], ["Ho", 0.2201, 0.9561, 0.746], ["O", 0.6416, 0.0182, 0.8494], ["O", 0.6401, 0.061, 0.7851], ["O", 0.2017, 0.4845, 0.7166], ["O", 0.8112, 0.6388, 0.9589], ["O", 0.5785, 0.0549, 0.7143], ["Ho", 0.4704, 0.3147, 0.8697], ["Ho", 0.4909, 0.1686, 0.6821], ["O", 0.491, 0.6669, 0.8569], ["Ho", 0.3969, 0.8378, 0.6841], ["O", 0.0037, 0.0407, 0.8262], ["O", 0.764, 0.3653, 0.775], ["O", 0.3252, 0.864, 0.8423], ["O", 0.9731, 0.1706, 0.7057], ["O", 0.4627, 0.7271, 0.7152], ["Ho", 0.7719, 0.4584, 0.9301], ["Ho", 0.8926, 0.7983, 0.8103], ["Ho", 0.8536, 0.8406, 0.6871], ["O", 0.909, 0.4077, 0.8945], ["Ho", 0.7389, 0.2313, 0.8675], ["O", 0.9571, 0.4836, 0.9577], ["Ho", 0.7979, 0.0414, 0.8105], ["O", 0.0649, 0.9656, 0.8954], ["O", 0.0482, 0.9444, 0.7141], ["Hf", 0.6621, 0.6706, 0.878], ["O", 0.5352, 0.0202, 0.6565], ["Hf", 0.6315, 0.1738, 0.7514], ["O", 0.7713, 0.8177, 0.8456], ["O", 0.3202, 0.8613, 0.779], ["Hf", 0.2276, 0.9526, 0.8734], ["O", 0.5078, 0.4794, 0.7122], ["O", 0.3223, 0.1062, 0.8396], ["Ho", 0.4201, 0.307, 0.7459], ["Hf", 0.6702, 0.4354, 0.8075], ["Ho", 0.4679, 0.137, 0.9327], ["O", 0.6465, 0.3472, 0.6568], ["Ho", 0.4641, 0.0368, 0.812], ["O", 0.6161, 0.5176, 0.843], ["Ho", 0.1561, 0.7339, 0.8092], ["O", 0.9173, 0.5088, 0.7105], ["O", 0.2258, 0.8467, 0.6559], ["O", 0.9141, 0.2464, 0.8407], ["O", 0.0408, 0.5364, 0.6559], ["Ho", 0.9744, 0.6078, 0.8676], ["O", 0.3252, 0.14, 0.7131], ["Ho", 0.9697, 0.8013, 0.931], ["Ho", 0.7374, 0.0442, 0.6855], ["Ho", 0.6433, 0.7267, 0.7478], ["O", 0.1874, 0.3356, 0.9569], ["Ho", 0.9576, 0.3872, 0.8006], ["O", 0.6013, 0.7451, 0.9644], ["Ho", 0.0158, 0.3767, 0.6883], ["O", 0.1206, 0.7581, 0.8991], ["O", 0.0289, 0.2075, 0.8986], ["O", 0.3351, 0.1797, 0.6547], ["Ho", 0.291, 0.6649, 0.7488], ["O", 0.2904, 0.6313, 0.963], ["O", 0.8762, 0.5494, 0.8208], ["O", 0.4456, 0.6405, 0.776], ["O", 0.5157, 0.4973, 0.9018], ["O", 0.1878, 0.3472, 0.6603], ["O", 0.2258, 0.7901, 0.7168], ["O", 0.6303, 0.3059, 0.9604], ["Ho", 0.0531, 0.703, 0.6828], ["O", 0.192, 0.143, 0.7642], ["Ho", 0.8996, 0.5942, 0.7543], ["O", 0.8531, 0.2171, 0.6563], ["Ho", 0.469, 0.839, 0.87], ["O", 0.8182, 0.6302, 0.8947], ["O", 0.7641, 0.9161, 0.7204], ["Ho", 0.667, 0.9234, 0.939], ["O", 0.3231, 0.1635, 0.96], ["O", 0.0822, 0.5669, 0.773], ["O", 0.0393, 0.8017, 0.7759], ["O", 0.2117, 0.5126, 0.907], ["O", 0.9409, 0.2044, 0.7787], ["Ho", 0.4524, 0.5484, 0.817], ["Ho", 0.0152, 0.3526, 0.9337], ["O", 0.6944, 0.8611, 0.6588], ["Ho", 0.1585, 0.1397, 0.6837], ["O", 0.7972, 0.676, 0.722], ["Ho", 0.3986, 0.5607, 0.9333], ["O", 0.3706, 0.6726, 0.6551], ["O", 0.4611, 0.3688, 0.7944], ["O", 0.3875, 0.957, 0.8985], ["O", 0.4543, 0.1392, 0.7681], ["O", 0.4891, 0.9701, 0.9578], ["O", 0.3197, 0.1553, 0.8988], ["Ho", 0.2143, 0.1817, 0.8116], ["O", 0.0643, 0.816, 0.8431], ["Ho", 0.7101, 0.491, 0.6939], ["Ho", 0.923, 0.0071, 0.8724], ["O", 0.8061, 0.8939, 0.779], ["O", 0.9914, 0.983, 0.9569], ["O", 0.1104, 0.5434, 0.8374]]}, "structure_after_r2scan": {"lattice_angstrom": [[9.567, 5.524, 0.0], [-9.567, 5.524, 0.0], [0.0, 0.0, 45.542]], "sites_fractional": [["Ga", 0.0106, 0.5091, 0.6166], ["Ga", 0.1803, 0.8416, 0.6166], ["Ga", 0.0037, 0.0038, 0.6157], ["Ga", 0.1719, 0.3388, 0.6196], ["Ga", 0.3402, 0.6743, 0.6162], ["Ga", 0.3352, 0.1714, 0.6155], ["Ga", 0.5058, 0.5049, 0.6083], ["Ga", 0.674, 0.8455, 0.6189], ["Ga", 0.509, 0.0093, 0.6164], ["Ga", 0.6714, 0.3407, 0.618], ["Ga", 0.8427, 0.6716, 0.6187], ["Ga", 0.8416, 0.1803, 0.6174], ["N", 0.1756, 0.6738, 0.6013], ["N", 0.3424, 0.0086, 0.6017], ["N", 0.1694, 0.1738, 0.6023], ["N", 0.3371, 0.5039, 0.6025], ["N", 0.508, 0.8412, 0.6025], ["N", 0.5049, 0.3377, 0.6012], ["N", 0.6752, 0.6753, 0.6041], ["N", 0.8382, 0.0091, 0.6026], ["N", 0.6733, 0.1767, 0.6024], ["N", 0.8389, 0.5052, 0.6033], ["N", 0.0072, 0.8362, 0.6029], ["N", 0.0106, 0.3425, 0.6027], ["Ga", 0.1675, 0.6676, 0.5592], ["Ga", 0.3345, 0.0005, 0.5592], ["Ga", 0.1666, 0.168, 0.5596], ["Ga", 0.3308, 0.4997, 0.5588], ["Ga", 0.5014, 0.8349, 0.5597], ["Ga", 0.5007, 0.3316, 0.5583], ["Ga", 0.6707, 0.6708, 0.5591], ["Ga", 0.834, 0.0019, 0.5599], ["Ga", 0.6677, 0.168, 0.5597], ["Ga", 0.8341, 0.5005, 0.5601], ["Ga", 0.0015, 0.8336, 0.5598], ["Ga", 0.0014, 0.3343, 0.5599], ["N", 0.0, 0.5, 0.545], ["N", 0.1667, 0.8333, 0.545], ["N", 0.0, 0.0, 0.545], ["N", 0.1667, 0.3333, 0.545], ["N", 0.3333, 0.6667, 0.545], ["N", 0.3333, 0.1667, 0.545], ["N", 0.5, 0.5, 0.545], ["N", 0.6667, 0.8333, 0.545], ["N", 0.5, 0.0, 0.545], ["N", 0.6667, 0.3333, 0.545], ["N", 0.8333, 0.6667, 0.545], ["N", 0.8333, 0.1667, 0.545], ["Ga", 0.0, 0.5, 0.502], ["Ga", 0.1667, 0.8333, 0.502], ["Ga", 0.0, 0.0, 0.502], ["Ga", 0.1667, 0.3333, 0.502], ["Ga", 0.3333, 0.6667, 0.502], ["Ga", 0.3333, 0.1667, 0.502], ["Ga", 0.5, 0.5, 0.502], ["Ga", 0.6667, 0.8333, 0.502], ["Ga", 0.5, 0.0, 0.502], ["Ga", 0.6667, 0.3333, 0.502], ["Ga", 0.8333, 0.6667, 0.502], ["Ga", 0.8333, 0.1667, 0.502], ["N", 0.1667, 0.6667, 0.488], ["N", 0.3333, 1.0, 0.488], ["N", 0.1667, 0.1667, 0.488], ["N", 0.3333, 0.5, 0.488], ["N", 0.5, 0.8333, 0.488], ["N", 0.5, 0.3333, 0.488], ["N", 0.6667, 0.6667, 0.488], ["N", 0.8333, 1.0, 0.488], ["N", 0.6667, 0.1667, 0.488], ["N", 0.8333, 0.5, 0.488], ["N", 0.0, 0.8333, 0.488], ["N", 1.0, 0.3333, 0.488], ["Ga", 0.1667, 0.6667, 0.445], ["Ga", 0.3333, 1.0, 0.445], ["Ga", 0.1667, 0.1667, 0.445], ["Ga", 0.3333, 0.5, 0.445], ["Ga", 0.5, 0.8333, 0.445], ["Ga", 0.5, 0.3333, 0.445], ["Ga", 0.6667, 0.6667, 0.445], ["Ga", 0.8333, 1.0, 0.445], ["Ga", 0.6667, 0.1667, 0.445], ["Ga", 0.8333, 0.5, 0.445], ["Ga", 0.0, 0.8333, 0.445], ["Ga", 1.0, 0.3333, 0.445], ["N", 0.0, 0.5, 0.4309], ["N", 0.1667, 0.8333, 0.4309], ["N", 0.0, 0.0, 0.4309], ["N", 0.1667, 0.3333, 0.4309], ["N", 0.3333, 0.6667, 0.4309], ["N", 0.3333, 0.1667, 0.4309], ["N", 0.5, 0.5, 0.4309], ["N", 0.6667, 0.8333, 0.4309], ["N", 0.5, 0.0, 0.4309], ["N", 0.6667, 0.3333, 0.4309], ["N", 0.8333, 0.6667, 0.4309], ["N", 0.8333, 0.1667, 0.4309], ["Ga", 0.0, 0.5, 0.388], ["Ga", 0.1667, 0.8333, 0.388], ["Ga", 0.0, 0.0, 0.388], ["Ga", 0.1667, 0.3333, 0.388], ["Ga", 0.3333, 0.6667, 0.388], ["Ga", 0.3333, 0.1667, 0.388], ["Ga", 0.5, 0.5, 0.388], ["Ga", 0.6667, 0.8333, 0.388], ["Ga", 0.5, 0.0, 0.388], ["Ga", 0.6667, 0.3333, 0.388], ["Ga", 0.8333, 0.6667, 0.388], ["Ga", 0.8333, 0.1667, 0.388], ["N", 0.1667, 0.6667, 0.3739], ["N", 0.3333, 1.0, 0.3739], ["N", 0.1667, 0.1667, 0.3739], ["N", 0.3333, 0.5, 0.3739], ["N", 0.5, 0.8333, 0.3739], ["N", 0.5, 0.3333, 0.3739], ["N", 0.6667, 0.6667, 0.3739], ["N", 0.8333, 1.0, 0.3739], ["N", 0.6667, 0.1667, 0.3739], ["N", 0.8333, 0.5, 0.3739], ["N", 0.0, 0.8333, 0.3739], ["N", 1.0, 0.3333, 0.3739], ["H", 0.3333, 1.0, 0.3515], ["H", 0.1667, 0.1667, 0.3515], ["H", 0.3333, 0.5, 0.3515], ["H", 0.5, 0.8333, 0.3515], ["H", 0.6667, 0.6667, 0.3515], ["H", 0.6667, 0.1667, 0.3515], ["H", 0.8333, 0.5, 0.3515], ["H", 0.0, 0.8333, 0.3515], ["H", 1.0, 0.3333, 0.3515], ["Ga", 0.9913, 0.4964, 0.9978], ["Ga", 0.1586, 0.8291, 0.998], ["Ga", 0.9921, 0.9921, 0.9974], ["Ga", 0.1655, 0.329, 0.9977], ["Ga", 0.3245, 0.6635, 0.0011], ["Ga", 0.3246, 0.1597, 0.9993], ["Ga", 0.4981, 0.4954, 0.0085], ["Ga", 0.6524, 0.8147, 0.0017], ["Ga", 0.4939, 0.9916, 0.9984], ["Ga", 0.6596, 0.3246, 0.9995], ["Ga", 0.8278, 0.6573, 0.9987], ["Ga", 0.8272, 0.1597, 0.9959], ["N", 0.1558, 0.6619, 0.014], ["N", 0.3286, 0.9947, 0.0131], ["N", 0.1583, 0.1609, 0.0131], ["N", 0.3293, 0.4952, 0.014], ["N", 0.4922, 0.8276, 0.015], ["N", 0.4928, 0.3253, 0.0146], ["N", 0.6664, 0.6589, 0.0162], ["N", 0.8238, 0.9907, 0.0119], ["N", 0.6624, 0.1589, 0.0129], ["N", 0.8253, 0.4915, 0.014], ["N", 0.9924, 0.8278, 0.0132], ["N", 0.9968, 0.3286, 0.0114], ["Ga", 0.1639, 0.6663, 0.0565], ["Ga", 0.3327, 0.9985, 0.0561], ["Ga", 0.165, 0.1657, 0.0561], ["Ga", 0.3306, 0.4992, 0.0577], ["Ga", 0.4989, 0.8336, 0.0572], ["Ga", 0.4995, 0.3301, 0.0578], ["Ga", 0.6693, 0.6677, 0.0585], ["Ga", 0.833, 0.9999, 0.0556], ["Ga", 0.6666, 0.165, 0.0559], ["Ga", 0.8328, 0.4993, 0.0565], ["Ga", 0.9994, 0.833, 0.056], ["Ga", 0.999, 0.3327, 0.0553], ["N", 0.0, 0.5, 0.0711], ["N", 0.1667, 0.8333, 0.0711], ["N", 0.0, 0.0, 0.0711], ["N", 0.1667, 0.3333, 0.0711], ["N", 0.3333, 0.6667, 0.0711], ["N", 0.3333, 0.1667, 0.0711], ["N", 0.5, 0.5, 0.0711], ["N", 0.6667, 0.8333, 0.0711], ["N", 0.5, 0.0, 0.0711], ["N", 0.6667, 0.3333, 0.0711], ["N", 0.8333, 0.6667, 0.0711], ["N", 0.8333, 0.1667, 0.0711], ["Ga", 0.0, 0.5, 0.1141], ["Ga", 0.1667, 0.8333, 0.1141], ["Ga", 0.0, 0.0, 0.1141], ["Ga", 0.1667, 0.3333, 0.1141], ["Ga", 0.3333, 0.6667, 0.1141], ["Ga", 0.3333, 0.1667, 0.1141], ["Ga", 0.5, 0.5, 0.1141], ["Ga", 0.6667, 0.8333, 0.1141], ["Ga", 0.5, 0.0, 0.1141], ["Ga", 0.6667, 0.3333, 0.1141], ["Ga", 0.8333, 0.6667, 0.1141], ["Ga", 0.8333, 0.1667, 0.1141], ["N", 0.1667, 0.6667, 0.1281], ["N", 0.3333, 1.0, 0.1281], ["N", 0.1667, 0.1667, 0.1281], ["N", 0.3333, 0.5, 0.1281], ["N", 0.5, 0.8333, 0.1281], ["N", 0.5, 0.3333, 0.1281], ["N", 0.6667, 0.6667, 0.1281], ["N", 0.8333, 1.0, 0.1281], ["N", 0.6667, 0.1667, 0.1281], ["N", 0.8333, 0.5, 0.1281], ["N", 0.0, 0.8333, 0.1281], ["N", 1.0, 0.3333, 0.1281], ["Ga", 0.1667, 0.6667, 0.1711], ["Ga", 0.3333, 1.0, 0.1711], ["Ga", 0.1667, 0.1667, 0.1711], ["Ga", 0.3333, 0.5, 0.1711], ["Ga", 0.5, 0.8333, 0.1711], ["Ga", 0.5, 0.3333, 0.1711], ["Ga", 0.6667, 0.6667, 0.1711], ["Ga", 0.8333, 1.0, 0.1711], ["Ga", 0.6667, 0.1667, 0.1711], ["Ga", 0.8333, 0.5, 0.1711], ["Ga", 0.0, 0.8333, 0.1711], ["Ga", 1.0, 0.3333, 0.1711], ["N", 0.0, 0.5, 0.1851], ["N", 0.1667, 0.8333, 0.1851], ["N", 0.0, 0.0, 0.1851], ["N", 0.1667, 0.3333, 0.1851], ["N", 0.3333, 0.6667, 0.1851], ["N", 0.3333, 0.1667, 0.1851], ["N", 0.5, 0.5, 0.1851], ["N", 0.6667, 0.8333, 0.1851], ["N", 0.5, 0.0, 0.1851], ["N", 0.6667, 0.3333, 0.1851], ["N", 0.8333, 0.6667, 0.1851], ["N", 0.8333, 0.1667, 0.1851], ["Ga", 0.0, 0.5, 0.2281], ["Ga", 0.1667, 0.8333, 0.2281], ["Ga", 0.0, 0.0, 0.2281], ["Ga", 0.1667, 0.3333, 0.2281], ["Ga", 0.3333, 0.6667, 0.2281], ["Ga", 0.3333, 0.1667, 0.2281], ["Ga", 0.5, 0.5, 0.2281], ["Ga", 0.6667, 0.8333, 0.2281], ["Ga", 0.5, 0.0, 0.2281], ["Ga", 0.6667, 0.3333, 0.2281], ["Ga", 0.8333, 0.6667, 0.2281], ["Ga", 0.8333, 0.1667, 0.2281], ["N", 0.1667, 0.6667, 0.2422], ["N", 0.3333, 1.0, 0.2422], ["N", 0.1667, 0.1667, 0.2422], ["N", 0.3333, 0.5, 0.2422], ["N", 0.5, 0.8333, 0.2422], ["N", 0.5, 0.3333, 0.2422], ["N", 0.6667, 0.6667, 0.2422], ["N", 0.8333, 1.0, 0.2422], ["N", 0.6667, 0.1667, 0.2422], ["N", 0.8333, 0.5, 0.2422], ["N", 0.0, 0.8333, 0.2422], ["N", 1.0, 0.3333, 0.2422], ["H", 0.3333, 1.0, 0.2646], ["H", 0.1667, 0.1667, 0.2646], ["H", 0.3333, 0.5, 0.2646], ["H", 0.5, 0.8333, 0.2646], ["H", 0.6667, 0.6667, 0.2646], ["H", 0.6667, 0.1667, 0.2646], ["H", 0.8333, 0.5, 0.2646], ["H", 0.0, 0.8333, 0.2646], ["H", 1.0, 0.3333, 0.2646], ["Ho", 0.9577, 0.0666, 0.7469], ["O", 0.8493, 0.6727, 0.6603], ["O", 0.6102, 0.266, 0.835], ["O", 0.0063, 0.9954, 0.6556], ["O", 0.6144, 0.2831, 0.8989], ["Ho", 0.3663, 0.5394, 0.6896], ["Ho", 0.1155, 0.4043, 0.8658], ["O", 0.1447, 0.8261, 0.9577], ["O", 0.7206, 0.6179, 0.7818], ["O", 0.4707, 0.771, 0.9133], ["O", 0.256, 0.3811, 0.8353], ["O", 0.8268, 0.148, 0.9549], ["Ho", 0.1578, 0.1504, 0.9292], ["O", 0.7569, 0.8469, 0.9057], ["O", 0.6049, 0.3179, 0.7236], ["Ho", 0.2688, 0.7691, 0.9299], ["Ho", 0.2147, 0.9648, 0.7456], ["O", 0.6908, 0.0243, 0.8613], ["O", 0.6331, 0.08, 0.7887], ["O", 0.1969, 0.4953, 0.7167], ["O", 0.8122, 0.639, 0.9587], ["O", 0.5827, 0.068, 0.715], ["Ho", 0.473, 0.3149, 0.8707], ["Ho", 0.4906, 0.1763, 0.6831], ["O", 0.498, 0.6837, 0.8551], ["Ho", 0.3874, 0.8417, 0.6838], ["O", 0.9907, 0.0466, 0.8269], ["O", 0.7621, 0.3762, 0.775], ["O", 0.3374, 0.8831, 0.841], ["O", 0.9664, 0.1734, 0.7059], ["O", 0.4573, 0.7366, 0.7151], ["Ho", 0.7754, 0.4589, 0.9306], ["Ho", 0.8927, 0.8118, 0.8099], ["Ho", 0.8559, 0.8483, 0.6876], ["O", 0.9108, 0.4136, 0.8938], ["Ho", 0.7428, 0.24, 0.8677], ["O", 0.9537, 0.478, 0.9578], ["Ho", 0.8024, 0.0625, 0.8097], ["O", 0.0592, 0.9718, 0.8948], ["O", 0.0455, 0.9594, 0.7151], ["Hf", 0.6559, 0.6687, 0.8791], ["O", 0.5296, 0.0238, 0.6574], ["Hf", 0.6307, 0.1851, 0.7521], ["O", 0.7816, 0.8042, 0.8486], ["O", 0.316, 0.8733, 0.7779], ["Hf", 0.2226, 0.9583, 0.8736], ["O", 0.5088, 0.495, 0.7139], ["O", 0.3122, 0.1189, 0.8396], ["Ho", 0.4155, 0.3145, 0.7463], ["Hf", 0.666, 0.4438, 0.8082], ["Ho", 0.4651, 0.1369, 0.9327], ["O", 0.6423, 0.3547, 0.6576], ["Ho", 0.4454, 0.0546, 0.8098], ["O", 0.6031, 0.514, 0.8435], ["Ho", 0.1567, 0.745, 0.8092], ["O", 0.9092, 0.5086, 0.7109], ["O", 0.2167, 0.843, 0.6561], ["O", 0.912, 0.2674, 0.8385], ["O", 0.0362, 0.5351, 0.6562], ["Ho", 0.9662, 0.6161, 0.8667], ["O", 0.3226, 0.15, 0.7131], ["Ho", 0.9623, 0.8042, 0.9299], ["Ho", 0.7324, 0.0456, 0.6863], ["Ho", 0.6401, 0.7306, 0.7479], ["O", 0.1847, 0.3378, 0.9562], ["Ho", 0.9552, 0.4027, 0.8], ["O", 0.5978, 0.7473, 0.9641], ["Ho", 0.0107, 0.3782, 0.689], ["O", 0.1125, 0.7633, 0.8981], ["O", 0.0275, 0.2139, 0.8973], ["O", 0.3327, 0.1791, 0.6551], ["Ho", 0.2893, 0.6776, 0.749], ["O", 0.2901, 0.6384, 0.9624], ["O", 0.8717, 0.5581, 0.8204], ["O", 0.4424, 0.6482, 0.7756], ["O", 0.4989, 0.4918, 0.9008], ["O", 0.1864, 0.3518, 0.6612], ["O", 0.2188, 0.797, 0.7167], ["O", 0.6277, 0.3067, 0.96], ["Ho", 0.0457, 0.6975, 0.683], ["O", 0.1861, 0.1495, 0.765], ["Ho", 0.8972, 0.6044, 0.7549], ["O", 0.8506, 0.2172, 0.6568], ["Ho", 0.4789, 0.8552, 0.8697], ["O", 0.8086, 0.6225, 0.8956], ["O", 0.7612, 0.9185, 0.7205], ["Ho", 0.6595, 0.9218, 0.9384], ["O", 0.3191, 0.1625, 0.9594], ["O", 0.0829, 0.5812, 0.773], ["O", 0.0373, 0.8107, 0.7757], ["O", 0.2051, 0.5195, 0.9071], ["O", 0.9346, 0.2147, 0.7776], ["Ho", 0.446, 0.5531, 0.8168], ["Ho", 0.0119, 0.3497, 0.9331], ["O", 0.6959, 0.8662, 0.6591], ["Ho", 0.1576, 0.1471, 0.6837], ["O", 0.8008, 0.6848, 0.7224], ["Ho", 0.3888, 0.561, 0.9324], ["O", 0.366, 0.6769, 0.6558], ["O", 0.458, 0.3745, 0.7941], ["O", 0.3821, 0.9567, 0.8984], ["O", 0.4474, 0.1462, 0.7661], ["O", 0.4879, 0.9717, 0.9573], ["O", 0.3179, 0.1553, 0.899], ["Ho", 0.2004, 0.1911, 0.8121], ["O", 0.067, 0.8252, 0.8422], ["Ho", 0.706, 0.498, 0.6951], ["Ho", 0.903, 0.005, 0.8734], ["O", 0.7998, 0.9048, 0.7796], ["O", 0.9944, 0.9861, 0.9566], ["O", 0.1048, 0.5586, 0.8378]]}, "definitions": "The barrier for holes is the channel's valence edge less the insulator's, and that for electrons is the insulator's conduction edge less the channel's. By our own rule, the glass's valence edge passes over one filled level for every 20 anions, which in oxides usually puts it 0.2 to 0.7 eV under the highest, and with nitrogen can put it further. Its conduction edge passes over up to as many empty levels that are spread over fewer than ten atoms.", "run_times": ["r²SCAN and HSE06 on the channel's crystal in our DFT code (4 atoms): 11 s on 16 vCPUs (Intel Xeon).", "melt, quench and vibrations of the glass with PET-MAD, 6 runs (97 atoms): 1,953 to 2,037 s each on 4 vCPUs (AMD EPYC).", "r²SCAN relaxation of the glass in our DFT code, 6 runs (97 atoms): 180 to 1,011 s each on 16 vCPUs (Intel Xeon).", "levels of the glass in our DFT code, once with HSE06 and twice with dielectric-dependent PBE0, 6 runs (97 atoms): 402 to 570 s each on 16 vCPUs (Intel Xeon).", "melt and quench of the insulator on the channel with PET-MAD, 10 runs (279 atoms): 588 to 1,548 s each on 16 vCPUs (AMD EPYC, Intel Xeon).", "r²SCAN relaxation of the stack in our DFT code, 10 runs (369 atoms): 468 to 1,016 s each on 16 vCPUs (Intel Xeon)."]}